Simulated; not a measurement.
{"formula": "Ni2NbGa", "space_group": "Fm-3m", "property": "an error bar on a formation energy", "method": {"name": "BEEF-vdW's ensemble, starting from the crystal as relaxed in r²SCAN", "program": "VASP 6.6.1", "settings": {"compare": "elements"}, "run_in": "BEEF-vdW", "as_run": ["Energies in BEEF-vdW, by VASP. Each spread is one standard deviation over its ensemble of functionals, with the structures and densities held.", "The crystal was relaxed again in BEEF-vdW, without spin, as its ground state had no moments, and its volume grew by 4.1%."], "by_quantity": ["formation energy: BEEF-vdW, with its ensemble's spread"], "in_general": "The crystal, its elements and competing phases are relaxed in BEEF-vdW, which has an ensemble of variants (Wellendorff et al., 2012). All variants are GGAs with the same dispersion, so their spread misses shared errors. Of our 124 nonmagnetic compounds, 65% had a measured enthalpy within one spread. BEEF-vdW's formation enthalpies averaged 0.18 eV per atom too shallow for insulators, 0.12 for carbides, nitrides and borides, and about right for intermetallics. VASP gives the energies, their parts, forces and stresses, and ASE makes the ensemble's members from the parts. Our own scripts step the structures to their minima, take differences between phases, and work out the members' spread and shares."}, "notes": ["Energies in BEEF-vdW, by VASP. Each spread is one standard deviation over its ensemble of functionals, with the structures and densities held.", "It wasn't set against any competing phase."], "structure": {"cell": {"a": 5.934}, "sites": [["Ni", "8c", 0.25, 0.25, 0.25], ["Nb", "4a", 0, 0, 0], ["Ga", "4b", 0.5, 0.5, 0.5]], "relaxed_in": "r²SCAN", "starting_structure": "a calculated one from the Materials Project"}, "values": {"formation_energy_in_BEEF-vdW_in_eV_per_atom": -0.329, "spread_of_the_formation_energy_over_BEEF-vdW's_ensemble_in_eV_per_atom": 0.055}, "notes_on_the_results": {"notes": ["The crystal was relaxed again in BEEF-vdW, without spin, as its ground state had no moments, and its volume grew by 4.1%.", "Formation energy: −0.329 eV per atom, with a spread of 0.055, from ferromagnetic fcc Ni (space group Fm-3m), bcc Nb (space group Im-3m) and α-Ga (space group Cmce)."], "on_the_method": {"uncertainty_of_the_calculation": {"formation energy": "0.06 eV per atom"}}}, "run_times": {"this_calculation": ["VASP, BEEF-vdW single point (4 atoms, 5×5×5 k-mesh, light settings): 18 s on 16 vCPUs (AMD EPYC).", "The learned potential PET-OMat, finite-difference Hessian to precondition DFT's relaxation, 2 runs (4 atoms): 11 to 13 s each on 4 vCPUs (AMD EPYC).", "VASP, BEEF-vdW relaxation, 2 runs (4 atoms, 4 steps): 82 s (7×7×7 k-mesh) and 5.2 min (2,000 k-points) on 16 vCPUs (AMD EPYC).", "VASP, BEEF-vdW single point with its error ensemble, 4 runs: from 22 s (1 atom, 19×19×19 k-mesh) to 2.6 min (4 atoms, 1,440 k-points) on 16 vCPUs, summing to 4.7 min.", "Together these used 3.1 vCPU-hours."]}}